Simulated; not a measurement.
{"formula": "Ba2SrWO6", "space_group": "C2/m", "property": "point defect", "of": {"defect": "La on Sr's site"}, "method": {"name": "HSE06 supercell at one k-point, with the atoms held where r²SCAN left them after a search in PBEsol, and corrected for its size", "program": "VASP 6.6.1, with our DFT code for the band gap and the permittivities, and pydefect 0.10.1 for the correction"}, "notes": ["Charges from +1 to −1 were calculated, in a supercell of 60 atoms whose images lie 10.4 Å apart. There, at one mean-value k-point, away from Γ, VASP relaxed ten defect structures with PBEsol, and then, with r²SCAN, the best at each charge that the defect held. A relaxation stops, often at its first step in the second functional, once it is predicted to gain under 4 meV more in the first or 8 meV in the second, and that gain is counted. One that runs out of steps may have up to 50 meV left. The size correction (after Kumagai and Oba) uses a static permittivity of 19 to 31 by axis.", "Only the nearest neighbours are listed, so longer bonds may be left out.", "In such a compound of W, HSE06's gap may be too wide as well as too narrow, and the levels' depths err with it.", "The remaining notes are on the crystal's structure and ground state.", "In a wide-gap oxide of Ti, V, Nb, Ta, Mo or W, the gap in r²SCAN is typically 0 to 15% below the measured edge of absorption, by our tests."], "caution": "Some of these results are doubtful; see the notes after them.", "structure": {"cell": {"a": 10.444, "b": 6.036, "c": 6.138, "beta": 125.03}, "sites": [["Ba", "4i", 0.2477, 0, 0.7409], ["Sr", "2a", 0, 0, 0], ["W", "2d", 0, 0.5, 0.5], ["O", "4i", 0.2815, 0, 0.2089], ["O", "8j", 0.0404, 0.2749, 0.3233]], "relaxed_in": "r²SCAN", "starting_structure": "a calculated one from the Materials Project"}, "values": {"host_band_gap_eV": 4.3, "stable_charges": [1, 0], "further_charges_may_be_stable": true, "transition_levels": [{"charges": "+1/0", "above_valence_band_eV": null, "below_conduction_band_eV": null}]}, "ground_state": {"method": "r²SCAN", "program": "our DFT code", "energy_above_hull_meV_per_atom": 0, "magnetic_order": "none"}, "notes_on_the_results": {"notes": ["VASP then ran HSE06 on two of the defect's structures and on the perfect cell, with the atoms held. Those are the states that were stable in r²SCAN or might become so, with any other spin that lay lowest in PBEsol but that neither of the two could hold, and the hybrid hasn't tested any other charge. The valence-band top is the perfect cell's highest level, moved by r²SCAN's step from its k-point to the true top, and the gap of 4.3 eV is HSE06's by our DFT code. These values leave out spin–orbit coupling, which narrows the ground state's gap by 0.02 eV.", "As the Fermi level rises through the gap, the defect's charge goes from +1 to 0. (+1/0) isn't settled: at a charge of 0, the study in r²SCAN, with self-interaction taken out, traps its electron, and the hybrid binds it less than that study does, and by under 0.6 eV if at all, on a structure from that study. It isn't known whether the defect can turn negative.", "Counting from the valence-band top, the study from r²SCAN's energies, in the same gap, has (+1/0) at 3.93 eV. That study's energy at a charge of 0 isn't plain r²SCAN's, whose self-interaction tends to spread a carrier. The trapped electron's energy is taken from its orbital, as calculated in the same structure without that carrier.", "At a charge of +1, it has 6 O at 2.37 Å, where Sr had 6 O at 2.43 Å.", "With self-interaction taken out, the study in r²SCAN traps an electron 0.37 eV from the conduction-band bottom, at a charge of 0. Methods can differ by half an eV or more on such a carrier, even on one structure.", "Where La has a partly filled d or f shell, its levels are less sure, since its structures and spins come from semilocal functionals, and a hybrid too can misplace such a shell. At a charge of −1 the extra electrons spread widely from each of the search's usual starting structures that settled in PBEsol, whose conduction band lies too low. So four distorted starting structures were relaxed again at a k-point where that band lies 0.05 eV higher. None gave a settled structure with those electrons localised in the gap. A DX centre isn't ruled out.", "These further numbers aren't settled. A state at a charge of 0 isn't counted, since a carrier is bound less than in r²SCAN with its self-interaction taken out. If it is counted, then by HSE06's own states, at +1 and 0, (+1/0) lies 0.10 eV below the conduction-band bottom.", "No starting structure put a second electron into the first one's distortion, so a state with two may lie lower than any here, which would deepen its level or add one."], "on_the_method": {"known_error": "Twenty donors' levels were 0.13 eV from measured ones on average, but the eight deeper than 0.1 eV were 0.3 off and the worst 1.2."}}, "run_times": {"this_property": ["Our DFT code, r²SCAN single point (10 atoms, 4×4×4 k-mesh): 9 s on 4 vCPUs (AMD EPYC).", "Our DFT code, HSE06 single point with band energies (10 atoms, 3×3×3 k-mesh, bands at 5 k-points): 32 s on 16 vCPUs (AMD EPYC).", "Our DFT code, r²SCAN single point with band energies (10 atoms, 5×5×5 k-mesh, bands at 4 k-points): 13 s on 4 vCPUs (AMD EPYC).", "Our DFT code, r²SCAN DFPT Γ-point phonons, permittivity and Born charges with their ground state (10 atoms, 4×4×4 k-mesh, further k-points of its own for the field's response): 24 s on 16 vCPUs (AMD EPYC).", "pydefect, finite-size charge corrections, 17 runs: 2 to 3 s each on 4 vCPUs, summing to 35 s.", "Its runs, timed or not, include those on the perfect crystal, and the semilocal search for the defect's structures."]}}